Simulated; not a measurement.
{"formula": "Zr2Rh2Ag", "space_group": "P4/mbm", "property": "relaxed structure and formation energy", "method": {"name": "r²SCAN", "program": "dft", "known_error": "On alloys and other crystals with few anions or none in our tests, it missed measured formation enthalpies by 0.05 eV per atom and volumes by 1.5% on average. Its competing phases and elements may have used any of our builds. Put on one zero, their energies agreed within 0.13 meV per atom in nine of ten, but about one magnetic run in fifty ended in another state."}, "notes": ["A learned potential took the relaxation's first steps, and DFT finished it. No distortion of lower symmetry was looked for, except any that an order of spins or orbitals brings, so the crystal may be unstable against one.", "The hull is built from a list of measured and predicted phases of these elements, in the same method. Most of those were relaxed by a learned potential and then loosely by DFT, which in a few left the potential's cell as it was.", "In our tests the cohesive energies of 22 transition metals missed by 0.4 eV per atom on average, and a compound carries its elements' errors in proportion.", "The states at the Fermi level are averaged over about 0.1 eV.", "The formation energy is relative to ω-Zr (lower in r²SCAN than its usual form), fcc Rh and fcc Ag.", "Our list of phases has no other structure of this formula, so none was compared."], "values": {"formation_energy_eV_per_atom": -0.623, "energy_above_hull_meV_per_atom": 74, "cohesive_energy_eV_per_atom": 5.65, "band_gap_eV": 0.0, "states_at_fermi_level_per_eV_per_atom": 0.61, "unenhanced_sommerfeld_coefficient_mJ_per_K2_per_mol_of_atoms": 1.44, "density_g_per_cm3": 9.08, "volume_Å3_per_atom": 18.14, "magnetic_order": "none", "dimensions_of_bonding": 3, "is_polar": false, "nearest_neighbours_Å": {"Zr–Rh": 2.67, "Rh–Ag": 2.93}, "neighbours": {"Zr": "6 Rh (2 at 2.67 and 4 at 2.77 Å), 3 Zr (2 at 3.20 and 1 at 3.47 Å) and 4 Ag at 3.24 Å", "Rh": "6 Zr (2 at 2.67 and 4 at 2.77 Å), 3 Rh (1 at 2.90 and 2 at 3.20 Å) and 2 Ag at 2.93 Å", "Ag": "4 Rh at 2.93 Å, 2 Ag at 3.20 Å and 8 Zr at 3.24 Å"}, "lowest_mixture_of_other_formulas": [{"formula": "ZrRh", "space_group": "Pnma", "share_of_atoms": 0.8, "formation_energy_eV_per_atom": -0.871, "structure_is_from": "the Materials Project"}, {"formula": "Ag", "share_of_atoms": 0.2}], "energy_above_that_mixture_meV_per_atom": 74}, "structure": {"cell": {"a": 7.532, "c": 3.199}, "sites": [["Zr", "4g", 0.1631, 0.6631, 0], ["Rh", "4h", 0.3637, 0.8637, 0.5], ["Ag", "2b", 0, 0, 0.5]], "relaxed_in": "r²SCAN", "before_relaxation": {"source": "a calculated one from the Alexandria database", "space_group": "P4/mbm", "cell": {"a": 7.541, "c": 3.265}, "sites": [["Zr", "4g", 0.1627, 0.6627, 0], ["Rh", "4h", 0.3638, 0.8638, 0.5], ["Ag", "2b", 0, 0, 0.5]]}}, "notes_on_the_results": {"notes": ["No lower state came from starting with parallel or opposed spins."]}, "run_times": {"relaxation_and_ground_state": ["The learned potential PET-MAD, first guess at the structure, which DFT may not use (10 atoms): 13 s on 4 vCPUs (AMD EPYC).", "r²SCAN single point, 8 runs (10 atoms): from 10 s (192 k-points, light settings) to 35 s (192 k-points, spin-polarised, light settings) on 4 vCPUs (AMD EPYC), summing to 2.6 min.", "r²SCAN single point, 3 runs (20 atoms, 96 k-points, spin-polarised, light settings): 11 to 19 s each on 16 vCPUs, summing to 42 s.", "r²SCAN relaxation, 2 runs (10 atoms): 9 s (216 k-points, 6 steps) and 13 s (500 k-points, 4 steps) on 16 vCPUs (AMD EPYC).", "r²SCAN single point with band energies (10 atoms, 252 k-points, bands at 148 k-points): 8 s on 16 vCPUs (AMD EPYC).", "Together these used 31 vCPU-minutes."]}}